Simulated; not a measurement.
{"formula": "MoMnAlC", "space_group": "P-3m1", "property": "altermagnetism and spin splitting", "method": {"name": "r²SCAN", "program": "dft", "known_error": "Its classing of a given order agreed with a second analysis for all 137 antiferromagnets in our tests, so it is as sure as the calculated order and structure."}, "notes": ["The remaining notes are on the crystal's structure and ground state.", "r²SCAN can give a metal moments that are too large, or that the real one lacks, and can choose the wrong order."], "structure": {"cell": {"a": 2.944, "c": 13.092}, "sites": [["Mo", "2d", "1/3", "2/3", 0.0954], ["Mn", "2d", "1/3", "2/3", 0.42], ["Al", "2d", "1/3", "2/3", 0.7405], ["C", "1a", 0, 0, 0], ["C", "1b", 0, 0, 0.5]], "relaxed_in": "r²SCAN", "starting_structure": "a calculated one from the Open Quantum Materials Database"}, "values": {"is_altermagnet": false, "largest_spin_moment_within_a_sphere_μB": 2.37}, "ground_state": {"method": "r²SCAN", "program": "dft", "energy_above_hull_meV_per_atom": 54, "magnetic_order": "antiferromagnetic"}, "notes_on_the_results": {"notes": ["In the calculated order, spins are parallel out to 10.61 Å, and opposed in all of the Mn–Mn pairs at 11.13 Å and in none at 11.34 Å. The real crystal's pattern can be another.", "It isn't an altermagnet, since a translation takes one spin's atoms to the other's, which makes the two spins' bands the same at every k-point. None of the orders that were searched is one."]}}